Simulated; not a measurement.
{"formula": "Pd4Zn8In", "space_group": "Pmm2", "property": "orbital make-up of the electronic states", "method": {"name": "r²SCAN, with Löwdin's projections of the states", "program": "our DFT code", "known_error": "In our tests on 61 crystals, our DFT code and VASP agreed within 0.05 eV on a centre and 1 point on a share nine times in ten, but another choice of orbitals often changes a share by 10 to 60% of itself, and typically moves a centre by 0.1 eV, or by 0.3 for an early metal's d and 0.7 for a metal's p."}, "notes": ["Our DFT code projects the states on free atoms' orbitals, made orthogonal by Löwdin's method, and our own script averages over energy, so counts and shares are approximate.", "A shell's centre is the mean energy of the middle 80% of its filled states, over all its element's atoms, and its marks are the means around their 10% and 90% points. Its count includes its share of the bonds, so a formally empty shell has one too.", "In our tests against measurement (in arXiv:1505.05245 and arXiv:2007.11150), r²SCAN put the d states of Zn and Cd 1.6 to 3.2 eV too high.", "Energies are from the Fermi level, and states are counted down to −12 eV, or −17 for Zn 3d, In 5s and In 5p. A shell may have gaps between its marks, so its centre is a mean and needn't be a level. Weight in a distant band can pull a mark far out, and the centre too.", "Densities of states are of both spins, and are converged to about 5%, except beside narrow peaks and in dips. Those at the Fermi level are averaged over about 0.1 eV, so beside a steep edge they take in its tail.", "These states are calculated without spin–orbit coupling, which would split In 5p."], "caution": "Some of these results are doubtful; see the notes after them.", "structure": {"cell": {"a": 2.849, "b": 4.232, "c": 16.342}, "sites": [["Pd", "1a", 0, 0, 0], ["Pd", "1b", 0, 0.5, 0.1833], ["Pd", "1c", 0.5, 0, 0.4182], ["Pd", "1d", 0.5, 0.5, 0.6123], ["Zn", "1a", 0, 0, 0.2804], ["Zn", "1a", 0, 0, 0.5545], ["Zn", "1b", 0, 0.5, 0.4669], ["Zn", "1b", 0, 0.5, 0.8972], ["Zn", "1c", 0.5, 0, 0.139], ["Zn", "1c", 0.5, 0, 0.8631], ["Zn", "1d", 0.5, 0.5, 0.0422], ["Zn", "1d", 0.5, 0.5, 0.3222], ["In", "1a", 0, 0, 0.7163]], "relaxed_in": "r²SCAN", "starting_structure": "a calculated one from the Alexandria database"}, "values": {"filled_shells": {"Pd 4d": {"electrons_per_atom": 9.5, "centre_eV": -3.4, "lower_mark_eV": -5.5, "upper_mark_eV": -2.1}, "Zn 3d": {"electrons_per_atom": 10.0, "centre_eV": -7.73, "lower_mark_eV": -8.3, "upper_mark_eV": -7.1}, "In 5s": {"electrons_per_atom": 1.3, "centre_eV": -5.97, "lower_mark_eV": -8.9, "upper_mark_eV": -1.6}, "In 5p": {"electrons_per_atom": 2.5, "centre_eV": -3.42, "lower_mark_eV": -7.6, "upper_mark_eV": -0.7}}, "states_at_the_fermi_level_per_eV_per_atom": 0.34, "mean_states_per_eV_per_atom_in_ranges_from_the_fermi_level": {"−1.5 to 0 eV": 0.3, "−0.3 to 0 eV": 0.31, "0 to 0.3 eV": 0.31, "0 to 1.5 eV": 0.29}, "shares_at_the_fermi_level_percent": {"Pd 4d": 24, "In 5p": 8, "In 5s": 2, "Zn 3d": 1, "the rest": 64}, "states_at_the_fermi_level_per_eV_per_atom_of_its_element": {"Pd 4d": 0.27, "Zn 3d": 0.006, "In 5s": 0.084, "In 5p": 0.35}}, "ground_state": {"method": "r²SCAN", "program": "our DFT code", "energy_above_hull_meV_per_atom": 88, "magnetic_order": "none"}, "notes_on_the_results": {"notes": ["Within 1.5 eV of the Fermi level the density of states, per eV and atom and averaged over about 0.1 eV, is highest (0.34) at the Fermi level. Within 1.5 eV of the Fermi level it is lowest (0.26) at −0.70 eV.", "The rest of the states lies in shells that aren't named, such as most elements' outer s, or in no orbital, as between the atoms. At the Fermi level it is so large that the named shells are a poor description. Most metals' empty p shells aren't projected on, so their neighbours' counts and shares take in part of that weight."]}, "run_times": {"this_property": ["Our DFT code, r²SCAN single point with density of states (13 atoms, 324 k-points, 1,472-point k-mesh for the density of states): 2.4 min on 16 vCPUs (Intel Xeon)."]}}